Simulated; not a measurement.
{"formula": "NaCuSe2", "space_group": "Pnnm", "property": "refractive index and optical absorption", "method": {"name": "r²SCAN by independent particles, moved to HSE06's gap, without excitons, local fields, phonons or spin–orbit coupling", "program": "dft", "known_error": "In our tests on 54 crystals with direct gaps over 1.2 eV, it missed the refractive index measured below the gap by 3% on average, while Abbe numbers were about a quarter too high, and absorption near the edge was often only half the measured."}, "notes": ["The onsets share the error of HSE06's gap. In our tests on 80 compounds of Cu or Ag, HSE06 missed the measured gap by 0.35 eV on average, and was usually too narrow.", "Coordinates of k are in the reciprocal axes of the conventional cell.", "The remaining notes are on the crystal's structure and ground state.", "r²SCAN puts Cu's and Ag's filled d levels too high, so such a compound's gap is typically 0.6 to 1.1 eV too narrow, and can close."], "caution": "Some of these results are doubtful; see the notes after them.", "values": {"refractive_index_at_long_wavelengths": 3.23, "electronic_permittivity": 11.0, "refractive_index_at_589_nm": 3.32, "refractive_index_at_589_nm_by_polarisation": {"along a": 3.54, "along b": 3.37, "along c": 3.05}, "birefringence_at_long_wavelengths": 1.678, "birefringence_at_589_nm": 0.494, "abbe_number": null, "onset_of_direct_absorption_at_1_per_μm_eV": 1.48, "onset_above_band_gap_eV": 0.55, "onset_of_direct_absorption_at_10_per_μm_eV": 1.53, "direct_absorption_at_589_nm_per_μm": 37, "efficiency_of_an_ideal_solar_cell_0.5_μm_thick_by_direct_absorption_percent": 17.2}, "structure": {"cell": {"a": 6.753, "b": 7.559, "c": 3.543}, "sites": [["Na", "2a", 0, 0, 0], ["Cu", "2d", 0, 0.5, 0.5], ["Se", "4g", 0.168, 0.3634, 0]], "relaxed_in": "r²SCAN", "starting_structure": "a calculated one, made by putting other elements into a structure from the Materials Project or the Crystallography Open Database and relaxing it with the learned potential PET-OMat"}, "ground_state": {"method": "r²SCAN", "program": "dft", "energy_above_hull_meV_per_atom": 11, "magnetic_order": "none"}, "notes_on_the_results": {"notes": ["Every transition is moved up by 0.37 eV, which makes the least direct gap 1.48 eV, as in HSE06. The band gap in HSE06 is 0.93 eV, and without phonons nothing is absorbed between the two.", "The transition across r²SCAN's least direct gap, at a point near k = (0.25, 0.06, 0.19), is weak: its Kane energy 2|p|²/m is 0.14 eV, as a mean over polarisations (0.17 along a, 0.02 along b and 0.22 along c). The first transition at that point whose mean Kane energy is 1 eV or more lies 0.17 eV higher. But absorption is strong just above that gap, so the transition across the least direct gap doesn't describe the edge.", "The polarisations' onsets lie close together: their spread, from where one reaches 1 per μm to where all do, is 0.07 eV.", "Up to 8 eV, the mean ε₂, smoothed by 0.1 eV, has peaks of 25 at 1.7 eV, 4.8 at 3.4 eV, 5.1 at 5.5 eV and 6.3 at 7.5 eV.", "Light of 589 nm lies above the direct gap, so the index there is the real part of a complex one, which we haven't tested and which can change fast with the wavelength. The mean index doesn't rise from 656 nm to 486, where it is 3.36 and 2.69, so it has no Abbe number.", "The mean indices, the absorption, its onsets and the efficiency are from n and k averaged over the three principal polarisations, whose permittivities are the eigenvalues of the complex tensor. The electronic permittivity is the mean of those eigenvalues in the static limit, and so needn't be the mean index squared. At 589 nm the three polarisations have indices of 3.05, 3.37 and 3.54, and coefficients 4πk/λ of 93, 7.5 and 10 per μm. Where the polarisations differ much, a real film or powder can be far from their mean, depending on its grains' size and orientation. Strong transitions at lower photon energies push at least one polarisation's ε₁ near or below zero there. Local fields and those transitions' lifetimes would move and weaken that resonance, so the values at this wavelength are only rough.", "Sunlight (AM1.5G) offers 51.7 mA/cm² above the band gap of 0.93 eV, of which a film 500 nm thick on a mirror, with no reflection at its front, absorbs 29.7 by direct transitions. With only the radiative loss of a perfect absorber with that gap, a film's efficiency would be 17.2%. With so indirect a gap a real film also absorbs with a phonon's help, as silicon does, and could be far more efficient.", "Spin–orbit coupling, which is left out, narrows the band gap by 0.10 eV, and may move the onsets by as much."]}, "run_times": {"this_property": ["HSE06 single point with band energies (8 atoms, 108 k-points, bands at 9 k-points): 24 s on 16 vCPUs (Intel Xeon).", "HSE06 single point (8 atoms, 108 k-points): 62 s on 16 vCPUs (Intel Xeon).", "r²SCAN single point with independent-particle optics (8 atoms, 200 k-points, 100-point k-mesh for the optics, 95 bands, k·p interpolation between the k-points): 85 s on 4 vCPUs (Intel Xeon).", "r²SCAN single point with independent-particle optics (8 atoms, 200 k-points, 1 k-point for the optics, 13 empty bands): 42 s on 4 vCPUs (Intel Xeon).", "Together these used 31 vCPU-minutes."]}}